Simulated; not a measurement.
{"formula": "La2Pd4Au2Ge", "space_group": "I4/mmm", "property": "orbital make-up of the electronic states", "method": {"name": "r²SCAN, with Löwdin's projections of the states", "program": "our DFT code", "known_error": "In our tests on 61 crystals, our DFT code and VASP agreed within 0.05 eV on a centre and 1 point on a share nine times in ten, but another choice of orbitals often changes a share by 10 to 60% of itself, and typically moves a centre by 0.1 eV, or by 0.3 for an early metal's d and 0.7 for a metal's p."}, "notes": ["Our DFT code projects the states on free atoms' orbitals, made orthogonal by Löwdin's method, and our own script averages over energy, so counts and shares are approximate.", "A shell's centre is the mean energy of the middle 80% of its filled states, over all its element's atoms, and its marks are the means around their 10% and 90% points. Its count includes its share of the bonds, so a formally empty shell has one too.", "Energies are from the Fermi level, and states are counted down to −12 eV, or −17 for La 5d, Ge 4s and Ge 4p. A shell may have gaps between its marks, so its centre is a mean and needn't be a level. Weight in a distant band can pull a mark far out, and the centre too.", "Densities of states are of both spins, and are converged to about 5%, except beside narrow peaks and in dips. Those at the Fermi level are averaged over about 0.1 eV, so beside a steep edge they take in its tail.", "The rest of the states lies in shells that aren't named, such as most elements' outer s, or in no orbital, as between the atoms. Most metals' empty p shells aren't projected on, so their neighbours' counts and shares take in part of that weight.", "The d shell of La is wide enough to take in part of the neighbours' states, so its weight in the filled states and at the Fermi level can be too high.", "The f shell of La is empty in the free atom, so its count is mixed in from other states, and its weight in the filled states and at the Fermi level depends much on the projection.", "These states are calculated without spin–orbit coupling, which would split Au 5d."], "structure": {"cell": {"a": 6.298, "c": 9.225}, "sites": [["La", "4d", 0, 0.5, 0.25], ["Pd", "8h", 0.2749, 0.2749, 0], ["Au", "4e", 0, 0, 0.2846], ["Ge", "2a", 0, 0, 0]], "relaxed_in": "r²SCAN", "starting_structure": "a calculated one from the Alexandria database"}, "values": {"filled_shells": {"La 5d": {"electrons_per_atom": 1.9, "centre_eV": -3.32, "lower_mark_eV": -5.9, "upper_mark_eV": -0.5}, "La 4f": {"electrons_per_atom": 0.2, "centre_eV": -2.8, "lower_mark_eV": -5.4, "upper_mark_eV": -0.4}, "Pd 4d": {"electrons_per_atom": 9.3, "centre_eV": -3.23, "lower_mark_eV": -5.0, "upper_mark_eV": -2.0}, "Au 5d": {"electrons_per_atom": 9.6, "centre_eV": -5.28, "lower_mark_eV": -5.9, "upper_mark_eV": -3.3}, "Ge 4s": {"electrons_per_atom": 1.4, "centre_eV": -9.73, "lower_mark_eV": -10.3, "upper_mark_eV": -4.5}, "Ge 4p": {"electrons_per_atom": 3.0, "centre_eV": -3.69, "lower_mark_eV": -6.3, "upper_mark_eV": -0.8}}, "states_at_the_fermi_level_per_eV_per_atom": 0.39, "mean_states_per_eV_per_atom_in_ranges_from_the_fermi_level": {"−1.5 to 0 eV": 0.36, "−0.3 to 0 eV": 0.32, "0 to 0.3 eV": 0.48, "0 to 1.5 eV": 0.73}, "shares_at_the_fermi_level_percent": {"La 5d": 35, "Pd 4d": 16, "Ge 4p": 6, "La 4f": 4, "Au 5d": 4, "Ge 4s": 2, "the rest": 33}, "states_at_the_fermi_level_per_eV_per_atom_of_its_element": {"La 5d": 0.63, "La 4f": 0.071, "Pd 4d": 0.14, "Au 5d": 0.065, "Ge 4s": 0.053, "Ge 4p": 0.22}}, "ground_state": {"method": "r²SCAN", "program": "our DFT code", "energy_above_hull_meV_per_atom": 108, "magnetic_order": "none"}, "notes_on_the_results": {"notes": ["Within 1.5 eV of the Fermi level the density of states, per eV and atom and averaged over about 0.1 eV, is highest (1.12) at +0.95 eV. Within 1.5 eV of the Fermi level it is lowest (0.25) at −0.35 eV."]}, "run_times": {"this_property": ["Our DFT code, r²SCAN single point with density of states (9 atoms, 8×8×8 k-mesh, 14×14×14 k-mesh for the density of states): 40 s on 16 vCPUs (Intel Xeon)."]}}